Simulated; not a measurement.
{"material": "ScNiSi on AlN(0001)", "family": "contacts to nitride semiconductors", "design": {"semiconductor": "AlN", "face": "(0001)", "contact": "ScNiSi"}, "name": "ScNiSi on AlN(0001)", "semiconductor": "AlN", "semiconductor_face": "(0001)", "contact": "ScNiSi", "contact_structure": "relaxed from COD 1523283", "contact_space_group": "Pnma", "spin": "none, so any magnetic order is left out", "terminating_element": null, "segregated_element": null, "method": "Periodic cells of alternating semiconductor and contact, each with two interfaces and its own orientation of the contact, which takes the strain. The learned potential PET-MAD chose each cell's endings and arrangement. Our DFT code then relaxed all but the semiconductor's middle in r²SCAN (PAW, 480 eV). A barrier joins r²SCAN's Fermi level to the bulk's HSE06 band edges through the electrostatic potential in that middle, with spin–orbit coupling in the valence edge. It is the named face's, and the interface energy is the mean of that face's and the opposite one's. The interface energy is against the bulk semiconductor and the strained contact, whose strain energy is the learned potential's, at the chemical potentials given, which are in the middle of any range that is left free, and against the pure element for any added atoms. That with no reservoir has each cell at the potentials that favour it least, of those that the two crystals allow. A relaxation has settled once its forces are under 0.12 eV/Å and the next step promises under 0.03 eV, or once they are under 0.35 eV/Å and two steps have gained under 0.03 eV.", "check_against_measurements": {"summary": "This method failed its comparison with measurements on such contacts. Against published electron barriers of 13 contacts on GaN and AlN, it was 1.16 eV off (root mean square), though studies of n-type and p-type layers differ by more than that among themselves. Within one study, the difference between two contacts was 1.00 eV off, which is worse than the 0.42 eV of predicting none. AlGaN₂, BN, most compounds and interface energies are unchecked. That comparison came before the search was made to favour stoichiometric faces, and a rerun of most of its cases was still worse than predicting none. The calculated gaps of GaN and AlN are 3.15 and 5.61 eV, against a measured 3.43 (Liu et al., MRS Proceedings) and 6.02 (Physical Review B 82, 075208, 2010). So these values are this method's, and aren't known to be a real contact's.", "properties": {}}, "notes": ["with one cell, the barrier is that of the arrangement found, and another search could give a different one", "on this polar face the barrier is rough, as the potential's slope in the semiconductor's middle is followed in a straight line to the face", "every interface is clean and at 0 K; the search lets the outer 3 to 4 Å of each crystal mix, which for a reactive metal can take up most or all of the contact, as that may be only 11 Å thick", "the search is short and can miss the lowest arrangement, and the barriers have no image lowering or band bending", "the k-mesh is shifted to leave out the zone's centre, so states at a band's very edge aren't sampled; a negative barrier means that the Fermi level lies in the band, and its size is rough", "VASP supplied the band edges' small steps from the k-mesh to the true extrema, and the spin–orbit shift", "in choosing the cells, any more or less N than a stoichiometric face has was priced at whichever end of the semiconductor's range of chemical potentials favours it least", "the search could add or remove outer atoms, so the element that meets the contact needn't be the one that usually ends this face"], "electron_barrier_eV": 2.91, "hole_barrier_eV": 2.7, "hse06_band_gap_eV": 5.61, "interface_energy_J_per_m2": 1.85, "interface_energy_with_no_reservoir_J_per_m2": 2.1, "values_are": "means over the cells", "cells_without_a_result": 0, "barrier_standard_error_eV": 0.27, "barrier_standard_error_is": "from the 0.27 eV by which such a contact's cells usually scatter", "chemical_potentials_against_the_elements_eV": {"Al": -1.63, "N": -1.63, "Sc": -0.92, "Ni": -0.92, "Si": -0.92}, "cells": [{"contact_face": "(100)", "contact_strains_percent": [3.0, 3.0], "area_angstrom2": 58.5, "formula": "Al63N63Ni16Sc17Si16", "electron_barrier_eV": 2.91, "hole_barrier_eV": 2.7, "interface_energy_J_per_m2": 1.85, "rough_electron_barrier_at_the_opposite_face_eV": 1.73, "k_mesh": [4, 4, 1], "largest_force_eV_per_angstrom": 0.136, "relaxation_settled": true, "thickest_mixed_layer_angstrom": 0.0, "contact_atoms": 49, "contact_atoms_over_3.6_angstrom_from_the_semiconductors": 34, "structure_from_the_learned_potential": {"lattice_angstrom": [[-1.553, 8.069, 0.0], [-6.212, -5.38, 0.0], [1.545, -1.827, 35.735]], "species": ["Sc", "Sc", "Sc", "Sc", "Ni", "Ni", "Ni", "Si", "Si", "Ni", "Si", "Si", "Sc", "Sc", "Sc", "Sc", "Sc", "N", "N", "N", "N", "N", "N", "N", "Al", "Al", "Al", "Al", "Al", "Al", "Al", "N", "N", "N", "N", "N", "N", "N", "Al", "Al", "Al", "Al", "Al", "Al", "Al", "N", "N", "N", "N", "N", "N", "N", "Al", "Al", "Al", "Al", "Al", "Al", "Al", "N", "N", "N", "N", "N", "N", "N", "Al", "Al", "Al", "Al", "Al", "Al", "Al", "N", "N", "N", "N", "N", "N", "N", "Al", "Al", "Al", "Al", "Al", "Al", "Al", "N", "N", "N", "N", "N", "N", "N", "Al", "Al", "Al", "Al", "Al", "Al", "Al", "N", "N", "N", "N", "N", "N", "N", "Al", "Al", "Al", "Al", "Al", "Al", "Al", "N", "N", "N", "N", "N", "N", "N", "Al", "Al", "Al", "Al", "Al", "Al", "Al", "N", "N", "N", "N", "N", "N", "N", "Al", "Al", "Al", "Al", "Al", "Al", "Al", "Ni", "Si", "Si", "Ni", "Si", "Ni", "Ni", "Si", "Sc", "Sc", "Sc", "Sc", "Ni", "Ni", "Si", "Si", "Si", "Si", "Ni", "Ni", "Sc", "Sc", "Sc", "Sc", "Ni", "Ni", "Si", "Si", "Si", "Si", "Ni", "Ni"], "cartesian_positions_angstrom": [[-3.686, 1.305, -15.474], [-4.482, 5.392, -15.452], [-0.311, -0.101, -15.467], [-1.046, 3.909, -15.414], [-3.26, 3.506, -14.024], [-5.47, -3.233, -14.15], [-6.287, 0.816, -14.145], [-5.503, 3.045, -14.081], [-4.684, -0.959, -14.056], [-2.324, -0.464, -13.856], [-2.346, 5.696, -13.664], [-1.658, 1.788, -13.611], [-7.742, 2.651, -12.45], [-4.421, 0.953, -12.153], [-6.295, -1.704, -12.043], [-3.135, -1.938, -12.014], [-3.046, 3.599, -11.683], [-4.556, 2.633, -10.386], [-3.134, -0.052, -10.38], [-4.685, -2.647, -10.387], [-6.167, -0.014, -10.374], [-1.546, 2.814, -10.299], [-7.757, 2.687, -10.314], [-3.213, 5.321, -10.304], [-6.189, 1.78, -9.729], [-6.217, -3.581, -9.705], [-1.554, -0.906, -9.707], [-3.025, 1.716, -9.632], [-4.762, 4.439, -9.62], [-4.662, -0.891, -9.617], [-1.53, 4.594, -9.597], [-6.195, 1.791, -7.834], [-6.216, -3.579, -7.819], [-1.557, -0.903, -7.819], [-3.087, 1.778, -7.782], [-4.688, 4.463, -7.772], [-1.553, 4.514, -7.754], [-4.659, -0.9, -7.757], [-7.76, 2.687, -7.201], [-1.544, 2.699, -7.165], [-4.656, 2.671, -7.162], [-3.126, 5.385, -7.162], [-3.094, -0.013, -7.151], [-4.678, -2.696, -7.147], [-6.204, 0.018, -7.147], [-4.664, -2.693, -5.278], [-6.21, 0.006, -5.277], [-3.102, -0.003, -5.281], [-4.657, 2.683, -5.287], [0.002, -0.003, -5.309], [-1.55, 2.691, -5.288], [-3.114, 5.38, -5.286], [-6.215, -3.592, -4.669], [-1.555, 4.485, -4.67], [-4.658, -0.897, -4.664], [-6.214, 1.796, -4.667], [-1.549, -0.897, -4.669], [-3.103, 1.792, -4.668], [-4.662, 4.48, -4.668], [-6.212, -3.586, -2.781], [-1.553, 4.483, -2.781], [-4.659, -0.897, -2.781], [-6.212, 1.793, -2.781], [-1.553, -0.897, -2.781], [-3.106, 1.793, -2.781], [-4.659, 4.483, -2.781], [-4.659, -2.69, -2.193], [-6.212, 0.0, -2.193], [-3.106, 0.0, -2.193], [-4.659, 2.69, -2.193], [0.0, 0.0, -2.193], [-1.553, 2.69, -2.193], [-3.106, 5.38, -2.193], [-4.659, -2.69, -0.294], [-6.212, 0.0, -0.294], [-3.106, 0.0, -0.294], [-4.659, 2.69, -0.294], [0.0, 0.0, -0.294], [-1.553, 2.69, -0.294], [-3.106, 5.38, -0.294], [-6.212, -3.586, 0.294], [-1.553, 4.483, 0.294], [-4.659, -0.897, 0.294], [-6.212, 1.793, 0.294], [-1.553, -0.897, 0.294], [-3.106, 1.793, 0.294], [-4.659, 4.483, 0.294], [-6.212, -3.586, 2.193], [-1.553, 4.483, 2.193], [-4.659, -0.897, 2.193], [-6.212, 1.793, 2.193], [-1.553, -0.897, 2.193], [-3.106, 1.793, 2.193], [-4.659, 4.483, 2.193], [-4.659, -2.69, 2.781], [-6.212, 0.0, 2.781], [-3.106, 0.0, 2.781], [-4.659, 2.69, 2.781], [0.0, 0.0, 2.781], [-1.553, 2.69, 2.781], [-3.106, 5.38, 2.781], [-4.66, -2.69, 4.685], [-6.21, 0.001, 4.689], [-3.107, -0.001, 4.688], [-4.66, 2.691, 4.684], [0.001, 0.0, 4.689], [-1.554, 2.69, 4.69], [-3.106, 5.381, 4.689], [-6.21, -3.585, 5.261], [-1.552, 4.485, 5.26], [-4.658, -0.9, 5.266], [-6.209, 1.795, 5.262], [-1.553, -0.895, 5.262], [-3.111, 1.792, 5.26], [-4.662, 4.484, 5.261], [-4.666, 4.486, 7.172], [-1.549, 4.489, 7.175], [-3.114, 1.788, 7.172], [-6.21, -3.587, 7.177], [-1.55, -0.893, 7.182], [-6.205, 1.801, 7.179], [-4.657, -0.902, 7.182], [-1.561, 2.687, 7.717], [-3.113, 5.377, 7.728], [-7.759, 2.692, 7.729], [-6.204, 0.009, 7.736], [-3.108, -0.002, 7.748], [-4.652, 2.701, 7.754], [-4.661, -2.692, 7.76], [-1.577, 2.691, 9.628], [-3.119, 5.369, 9.649], [-6.196, 0.025, 9.666], [-7.755, 2.695, 9.676], [-4.645, 2.709, 9.682], [-3.105, -0.021, 9.682], [-4.678, -2.695, 9.698], [-1.536, 4.48, 10.204], [-1.551, -0.905, 10.233], [-6.243, -3.568, 10.258], [-4.669, -0.899, 10.263], [-6.187, 1.806, 10.268], [-3.124, 1.77, 10.292], [-4.672, 4.507, 10.34], [-1.581, 8.001, 12.081], [-2.357, 5.747, 12.433], [-1.574, 1.707, 12.474], [-6.943, -1.369, 12.541], [-5.444, 3.067, 12.661], [-3.856, 1.308, 12.812], [-4.647, 5.24, 12.858], [-4.6, -0.967, 12.859], [-2.811, 3.572, 13.976], [-1.989, -0.492, 13.993], [-5.624, -3.307, 13.992], [-6.395, 0.857, 13.984], [-5.303, 3.093, 15.121], [-4.566, -0.952, 15.24], [-3.754, 1.276, 15.33], [-4.541, 5.338, 15.361], [-7.634, 2.637, 15.863], [-6.869, -1.394, 15.81], [-2.217, 5.781, 16.031], [-1.442, 1.736, 16.036], [-2.623, -0.57, 17.153], [-3.385, 3.443, 17.138], [-5.88, 0.869, 17.171], [-5.127, -3.143, 17.18], [-1.621, 7.978, 18.241], [-0.856, 3.95, 18.237], [-2.413, 5.732, 18.468], [-1.625, 1.706, 18.489], [-5.524, 3.046, 19.017], [-4.755, -0.993, 19.05], [-4.737, 5.29, 19.055], [-3.943, 1.261, 19.118]]}, "structure_relaxed_in_r2scan": {"lattice_angstrom": [[-1.553, 8.069, 0.0], [-6.212, -5.38, 0.0], [1.554, -1.847, 35.762]], "species": ["Sc", "Sc", "Sc", "Sc", "Ni", "Ni", "Ni", "Si", "Si", "Ni", "Si", "Si", "Sc", "Sc", "Sc", "Sc", "Sc", "N", "N", "N", "N", "N", "N", "N", "Al", "Al", "Al", "Al", "Al", "Al", "Al", "N", "N", "N", "N", "N", "N", "N", "Al", "Al", "Al", "Al", "Al", "Al", "Al", "N", "N", "N", "N", "N", "N", "N", "Al", "Al", "Al", "Al", "Al", "Al", "Al", "N", "N", "N", "N", "N", "N", "N", "Al", "Al", "Al", "Al", "Al", "Al", "Al", "N", "N", "N", "N", "N", "N", "N", "Al", "Al", "Al", "Al", "Al", "Al", "Al", "N", "N", "N", "N", "N", "N", "N", "Al", "Al", "Al", "Al", "Al", "Al", "Al", "N", "N", "N", "N", "N", "N", "N", "Al", "Al", "Al", "Al", "Al", "Al", "Al", "N", "N", "N", "N", "N", "N", "N", "Al", "Al", "Al", "Al", "Al", "Al", "Al", "N", "N", "N", "N", "N", "N", "N", "Al", "Al", "Al", "Al", "Al", "Al", "Al", "Ni", "Si", "Si", "Ni", "Si", "Ni", "Ni", "Si", "Sc", "Sc", "Sc", "Sc", "Ni", "Ni", "Si", "Si", "Si", "Si", "Ni", "Ni", "Sc", "Sc", "Sc", "Sc", "Ni", "Ni", "Si", "Si", "Si", "Si", "Ni", "Ni"], "cartesian_positions_angstrom": [[-3.681, 1.288, -15.446], [-4.472, 5.421, -15.438], [-0.283, -0.098, -15.43], [-1.011, 3.938, -15.381], [-3.263, 3.522, -14.031], [-5.47, -3.2, -14.157], [-6.254, 0.834, -14.156], [-5.505, 3.079, -14.036], [-4.696, -0.952, -14.078], [-2.33, -0.474, -13.82], [-2.324, 5.685, -13.593], [-1.655, 1.803, -13.589], [-7.749, 2.658, -12.422], [-4.285, 0.881, -12.148], [-6.374, -1.51, -12.093], [-3.28, -2.124, -12.108], [-3.034, 3.587, -11.674], [-4.556, 2.644, -10.342], [-3.138, -0.016, -10.312], [-4.658, -2.668, -10.327], [-6.178, -0.021, -10.319], [-1.548, 2.816, -10.232], [-7.758, 2.686, -10.286], [-3.21, 5.312, -10.238], [-6.182, 1.778, -9.745], [-6.213, -3.568, -9.726], [-1.572, -0.912, -9.735], [-3.029, 1.738, -9.608], [-4.743, 4.438, -9.597], [-4.656, -0.901, -9.641], [-1.54, 4.59, -9.582], [-6.195, 1.792, -7.816], [-6.216, -3.58, -7.801], [-1.558, -0.902, -7.804], [-3.092, 1.785, -7.742], [-4.685, 4.462, -7.732], [-1.552, 4.516, -7.719], [-4.659, -0.901, -7.748], [-7.762, 2.688, -7.218], [-1.54, 2.7, -7.172], [-4.662, 2.671, -7.159], [-3.125, 5.39, -7.168], [-3.095, -0.016, -7.165], [-4.68, -2.694, -7.158], [-6.199, 0.019, -7.158], [-4.666, -2.691, -5.268], [-6.208, 0.008, -5.268], [-3.101, -0.003, -5.273], [-4.658, 2.683, -5.27], [0.001, -0.002, -5.301], [-1.55, 2.692, -5.276], [-3.114, 5.383, -5.274], [-6.215, -3.592, -4.677], [-1.554, 4.487, -4.68], [-4.658, -0.896, -4.674], [-6.216, 1.797, -4.674], [-1.548, -0.896, -4.677], [-3.102, 1.791, -4.676], [-4.663, 4.481, -4.676], [-6.212, -3.586, -2.781], [-1.553, 4.483, -2.781], [-4.659, -0.897, -2.781], [-6.212, 1.793, -2.781], [-1.553, -0.897, -2.781], [-3.106, 1.793, -2.781], [-4.659, 4.483, -2.781], [-4.659, -2.69, -2.193], [-6.212, 0.0, -2.193], [-3.106, 0.0, -2.193], [-4.659, 2.69, -2.193], [0.0, 0.0, -2.193], [-1.553, 2.69, -2.193], [-3.106, 5.38, -2.193], [-4.659, -2.69, -0.294], [-6.212, 0.0, -0.294], [-3.106, 0.0, -0.294], [-4.659, 2.69, -0.294], [0.0, 0.0, -0.294], [-1.553, 2.69, -0.294], [-3.106, 5.38, -0.294], [-6.212, -3.586, 0.294], [-1.553, 4.483, 0.294], [-4.659, -0.897, 0.294], [-6.212, 1.793, 0.294], [-1.553, -0.897, 0.294], [-3.106, 1.793, 0.294], [-4.659, 4.483, 0.294], [-6.212, -3.586, 2.193], [-1.553, 4.483, 2.193], [-4.659, -0.897, 2.193], [-6.212, 1.793, 2.193], [-1.553, -0.897, 2.193], [-3.106, 1.793, 2.193], [-4.659, 4.483, 2.193], [-4.659, -2.69, 2.781], [-6.212, 0.0, 2.781], [-3.106, 0.0, 2.781], [-4.659, 2.69, 2.781], [0.0, 0.0, 2.781], [-1.553, 2.69, 2.781], [-3.106, 5.38, 2.781], [-4.657, -2.689, 4.676], [-6.209, -0.001, 4.679], [-3.109, 0.0, 4.678], [-4.658, 2.692, 4.675], [0.001, -0.0, 4.678], [-1.557, 2.69, 4.68], [-3.108, 5.38, 4.678], [-6.21, -3.582, 5.266], [-1.552, 4.487, 5.271], [-4.658, -0.9, 5.282], [-6.205, 1.794, 5.27], [-1.557, -0.896, 5.268], [-3.112, 1.791, 5.276], [-4.662, 4.482, 5.277], [-4.668, 4.48, 7.176], [-1.551, 4.496, 7.168], [-3.115, 1.784, 7.175], [-6.211, -3.58, 7.159], [-1.557, -0.897, 7.162], [-6.198, 1.798, 7.165], [-4.657, -0.904, 7.186], [-1.56, 2.692, 7.737], [-3.116, 5.379, 7.758], [-7.76, 2.69, 7.724], [-6.205, 0.011, 7.767], [-3.103, -0.008, 7.785], [-4.653, 2.695, 7.794], [-4.665, -2.698, 7.794], [-1.576, 2.701, 9.616], [-3.124, 5.372, 9.651], [-6.194, 0.03, 9.674], [-7.752, 2.697, 9.603], [-4.642, 2.699, 9.71], [-3.096, -0.032, 9.697], [-4.688, -2.706, 9.711], [-1.539, 4.482, 10.238], [-1.511, -0.899, 10.277], [-6.262, -3.599, 10.272], [-4.67, -0.904, 10.295], [-6.22, 1.82, 10.294], [-3.096, 1.765, 10.321], [-4.67, 4.506, 10.374], [-1.533, 7.946, 12.268], [-2.285, 5.714, 12.445], [-1.538, 1.649, 12.444], [-6.922, -1.404, 12.565], [-5.428, 3.06, 12.698], [-3.832, 1.282, 12.928], [-4.599, 5.217, 12.917], [-4.584, -1.029, 12.847], [-2.79, 3.532, 14.012], [-1.971, -0.539, 14.05], [-5.624, -3.322, 14.067], [-6.339, 0.824, 14.055], [-5.309, 3.063, 15.19], [-4.55, -0.975, 15.272], [-3.745, 1.257, 15.346], [-4.544, 5.299, 15.366], [-7.636, 2.611, 15.915], [-6.864, -1.41, 15.858], [-2.211, 5.745, 16.084], [-1.433, 1.712, 16.114], [-2.583, -0.604, 17.179], [-3.347, 3.43, 17.173], [-5.869, 0.855, 17.225], [-5.124, -3.169, 17.236], [-1.583, 7.969, 18.293], [-0.817, 3.928, 18.29], [-2.375, 5.716, 18.523], [-1.602, 1.677, 18.571], [-5.499, 3.019, 19.088], [-4.724, -1.009, 19.098], [-4.706, 5.27, 19.077], [-3.907, 1.244, 19.174]]}}], "notes_on_the_results": {"notes": ["the search could add or remove atoms at the chemical potentials given, as if from a reservoir, and the interface energy includes what that gained; had the two crystals been their only source, with pure elements left over, the same cells would give 2.10 J/m², or less if those elements reacted in turn"]}, "run_times": ["structure search with the learned potential PET-MAD (175 atoms): 642 s on 16 vCPUs (Intel Xeon).", "r²SCAN relaxation in our DFT code (175 atoms): 310 s on 16 vCPUs (AMD EPYC).", "r²SCAN single point in our DFT code (175 atoms): 642 s on 16 vCPUs (AMD EPYC)."]}